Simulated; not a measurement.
{"formula": "C3H5N4NaO6", "space_group": "P2_1/c", "property": "spin–orbit splittings at the band edges", "method": {"name": "r²SCAN with spin–orbit coupling", "program": "dft", "known_error": "In our tests on 11 semiconductors with no atom heavier than tellurium, r²SCAN's split-off energies were typically 5% under the measured ones (in Carrier and Wei, arXiv:cond-mat/0403409), while its gaps are usually too narrow, and its spin splittings have had only one test against measurement (Sakano et al., arXiv:1205.3005)."}, "notes": ["The bands, and so the gap, were made self-consistent with spin–orbit coupling, with no atom moved.", "The crystal has an inversion, which with time reversal keeps every level twofold, so no band's spins are split.", "Coordinates of k are in the reciprocal axes of the conventional cell.", "The remaining notes are on the crystal's structure and ground state.", "The gap in r²SCAN+rVV10 is typically 20 to 30% too narrow, by our tests."], "values": {"r²SCAN_gap_without_the_coupling_eV": 3.68, "r²SCAN_gap_with_the_coupling_eV": 3.68, "valence_top_at": "Γ", "conduction_bottom_at": "near k = (0.28, 0.08, 0.08)", "valence_spin_splitting_meV": 0, "valence_spin_splitting_coefficient_α_eV_Å": 0, "conduction_spin_splitting_meV": 0, "conduction_spin_splitting_coefficient_α_eV_Å": 0}, "structure": {"cell": {"a": 3.484, "b": 24.56, "c": 8.661, "beta": 94.59}, "sites": [["Na", "4e", 0.0049, 0.1985, 0.3069], ["C", "4e", -0.0038, 0.1199, 0.7462], ["C", "4e", 0.0607, 0.0317, 0.7925], ["C", "4e", 0.217, 0.0591, 0.9189], ["O", "4e", 0.1219, 0.7389, 0.932], ["O", "4e", 0.1433, 0.1016, 0.2472], ["O", "4e", 0.4648, 0.6883, 0.4103], ["O", "4e", 0.4962, 0.7328, 0.6281], ["O", "4e", 0.4823, 0.0514, 0.4134], ["O", "4e", 0.4975, 0.1397, 0.4345], ["N", "4e", 0.0747, 0.5704, 0.8125], ["N", "4e", 0.1729, 0.1136, 0.8873], ["N", "4e", 0.3617, 0.728, 0.4904], ["N", "4e", 0.3744, 0.0974, 0.3642], ["H", "4e", 0.0318, 0.5111, 0.2675], ["H", "4e", 0.0776, 0.658, 0.8104], ["H", "4e", 0.2253, 0.5627, 0.9187], ["H", "4e", 0.2768, 0.1444, 0.9607], ["H", "4e", 0.35, 0.0454, 0.0282]], "relaxed_in": "r²SCAN+rVV10", "starting_structure": "a measured one from the Crystallography Open Database"}, "ground_state": {"method": "r²SCAN+rVV10", "program": "dft", "energy_above_hull_meV_per_atom": 520, "magnetic_order": "none"}, "notes_on_the_results": {"notes": ["Without the coupling, neither edge is a threefold level that lies clear of the other bands, so no split-off energy is given.", "The remaining notes are on the crystal's structure and ground state.", "Its volume ends 6% smaller than in the measured structure from which it began. The calculation leaves out thermal and zero-point expansion."]}, "run_times": {"this_property": ["r²SCAN single point, 2 runs (76 atoms): 10 s (21 k-points) and 21 s (48 k-points) on 16 vCPUs (AMD EPYC).", "r²SCAN single point with band energies, 2 runs (76 atoms, 21 k-points): 17 s (bands at 22 k-points) and 36 s (bands at 59 k-points) on 16 vCPUs (AMD EPYC).", "r²SCAN+SOC single point with band energies (76 atoms, 21 k-points, with a search for the band edges over many further k-points): 56 s on 16 vCPUs (AMD EPYC).", "Together these used 37 vCPU-minutes."]}}